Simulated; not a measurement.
{"series": "Loss of NEt2 from Zn(NEt2)Z as a radical, in the gas", "what_changes": "the ligand Z, which stays", "about": "These values are gathered from the members' own records, and the series may have further members that aren't given here. A pair of members is compared in the methods that have both. The methods disagree on it if two put it in opposite orders, each by more than any stated margin, and it's otherwise too close to tell if one is within that margin. Signs are counted likewise. A percentage is null where the mean size is within the margin. Agreement between methods doesn't show that they're right.", "quantities": [{"quantity": "the reaction's enthalpy at 298 K, in kJ/mol", "methods_and_checks": ["Single points, in Gaussian bases, on PBE0-D3(BJ) structures, with shared vibrational and spin–orbit terms. CCSD(T) is in a triple-zeta basis, with MP2's correction to quadruple zeta. A member may never have been made. The check that follows covers only the members that are marked as within it. On 36 measured main-group bond enthalpies (nearly all to H, halogens or alkyls, and none of them to Ga or In), ωB97M-V is off by a mean of 10 kJ/mol (3.1%), and passes the marks that were set beforehand."], "members": [{"member": "ZnH(NEt2) (Z = H)", "note": "ωB97M-V's reaction energy is 28 kJ/mol below CCSD(T)'s 339 (both electronic), so the main value is unsure.", "ωB97M-V": 298.3, "PBE0-D3(BJ)": 283.4, "r²SCAN-D4": 281.6, "ωB97M(2)": 311.2, "CCSD(T)": 325.9}, {"member": "ZnMe(NEt2) (Z = Me)", "ωB97M-V": 296.9, "PBE0-D3(BJ)": 282.1, "r²SCAN-D4": 279.5, "ωB97M(2)": 309.8, "CCSD(T)": 321.4}, {"member": "ZnCl(NEt2) (Z = Cl)", "note": "ωB97M-V's reaction energy is 27 kJ/mol below CCSD(T)'s 324 (both electronic), so the main value is unsure.", "ωB97M-V": 287.6, "PBE0-D3(BJ)": 273.3, "r²SCAN-D4": 270.3, "ωB97M(2)": 299.2, "CCSD(T)": 314.7}, {"member": "Zn(NEt2)2 (Z = NEt2, diethylamido)", "ωB97M-V": 305.0, "PBE0-D3(BJ)": 288.4, "r²SCAN-D4": 281.3, "ωB97M(2)": 313.5, "CCSD(T)": 325.8}], "agreement": {"margin": 4.0, "all methods": {"on_each_member's_sign": {"agree": 4, "disagree": 0}, "on_each_pair's_order": {"agree": 3, "disagree": 0, "too_close_to_tell": 3}}, "PBE0-D3(BJ) against ωB97M-V": {"on_each_member's_sign": {"agree": 4, "disagree": 0}, "on_each_pair's_order": {"agree": 5, "disagree": 0, "too_close_to_tell": 1}, "mean_difference": -15.2, "mean_absolute_difference_as_percent_of_the_mean_size": 5.1, "mean_absolute_difference_in_changes_between_members_as_percent_of_their_mean_size": 13.1}, "r²SCAN-D4 against ωB97M-V": {"on_each_member's_sign": {"agree": 4, "disagree": 0}, "on_each_pair's_order": {"agree": 3, "disagree": 0, "too_close_to_tell": 3}, "mean_difference": -18.8, "mean_absolute_difference_as_percent_of_the_mean_size": 6.3, "mean_absolute_difference_in_changes_between_members_as_percent_of_their_mean_size": 39.4}, "ωB97M(2) against ωB97M-V": {"on_each_member's_sign": {"agree": 4, "disagree": 0}, "on_each_pair's_order": {"agree": 3, "disagree": 0, "too_close_to_tell": 3}, "mean_difference": 11.5, "mean_absolute_difference_as_percent_of_the_mean_size": 3.9, "mean_absolute_difference_in_changes_between_members_as_percent_of_their_mean_size": 27.1}, "CCSD(T) against ωB97M-V": {"on_each_member's_sign": {"agree": 4, "disagree": 0}, "on_each_pair's_order": {"agree": 4, "disagree": 0, "too_close_to_tell": 2}, "mean_difference": 25.0, "mean_absolute_difference_as_percent_of_the_mean_size": 8.4, "mean_absolute_difference_in_changes_between_members_as_percent_of_their_mean_size": 42.9}}}, {"quantity": "the length of the bond that breaks, in Å", "methods_and_checks": ["Relaxed in PBE0-D3(BJ), in the DFT code. On 33 measured gas-phase bond lengths, PBE0-D3(BJ) is off by a mean of 0.009 Å (0.5%), and passes the marks that were set beforehand."], "members": [{"member": "ZnH(NEt2) (Z = H)", "PBE0-D3(BJ)": 1.813}, {"member": "ZnMe(NEt2) (Z = Me)", "PBE0-D3(BJ)": 1.816}, {"member": "ZnCl(NEt2) (Z = Cl)", "PBE0-D3(BJ)": 1.798}, {"member": "Zn(NEt2)2 (Z = NEt2, diethylamido)", "PBE0-D3(BJ)": 1.801}]}]}